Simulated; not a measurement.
{"series": "Capture at the levels of Mg_Si–Cu_i in α-quartz SiO₂", "what_changes": "the charge", "about": "These values are gathered from the members' own records, and the series may have further members that aren't given here. A pair of members is compared in the methods that have both. The methods disagree on it if two put it in opposite orders, each by more than any stated margin, and it's otherwise too close to tell if one is within that margin. Signs are counted likewise. A percentage is null where the mean size is within the margin. Agreement between methods doesn't show that they're right.", "quantities": [{"quantity": "the level above the valence band, in eV", "methods_and_checks": ["DFT, in supercells of 120 to 224 sites, with the screened hybrid HSE06, r²SCAN with 1/ε∞ of exact exchange (DD-r²SCAN), the middle-range hybrid HISS and plain r²SCAN. Each has its own band edges and its own curves, along the line between the two charges' minima. A small v is a vacancy. HSE06's levels passed their lab check, missing 55 measured ones, mostly in Si, Ge and GaN, by 0.13 eV on average (10% of the gap), while HISS's and r²SCAN's failed it. HSE06's differences within a host missed by 0.14 eV, nearly their own mean size, its only three in oxides were about 0.4 eV too shallow, and no gate oxide or silicon nitride was checked."], "members": [{"member": "(+2/+1)", "note": "Its own record has further notes. It's outside the gap in r²SCAN. The search for starts, in HSE06 or r²SCAN, met a state well under its own lowest Mg_Si–Cu_i(+1), at this charge or another, in which the host had rearranged further or another defect had formed. That state wasn't taken as a start.", "DD-r²SCAN": 2.12, "HISS": 0.99, "r²SCAN": -0.43}, {"member": "(+1/0)", "note": "Its own record has further notes. The search for starts, in HSE06 or r²SCAN, met a state well under its own lowest Mg_Si–Cu_i(+1), at this charge or another, in which the host had rearranged further or another defect had formed. That state wasn't taken as a start.", "HSE06": 1.18, "DD-r²SCAN": 3.01, "HISS": 1.85, "r²SCAN": 0.52}, {"member": "(0/-1)", "note": "Its own record has further notes.", "HSE06": 3.99, "DD-r²SCAN": 6.13, "HISS": 4.63, "r²SCAN": 3.14}]}, {"quantity": "the mean of the two charges' relaxation energies, in eV", "methods_and_checks": ["DFT, in supercells of 120 to 224 sites, with the screened hybrid HSE06, r²SCAN with 1/ε∞ of exact exchange (DD-r²SCAN), the middle-range hybrid HISS and plain r²SCAN. Each has its own band edges and its own curves, along the line between the two charges' minima. A small v is a vacancy. These missed their lab check: 20 in HSE06, mostly in GaN, were too large by 0.17 eV on average (53% of their mean), as an offset and not a factor, though changes within a host were good to 28%."], "members": [{"member": "(+2/+1)", "note": "Its own record has further notes. HSE06's and r²SCAN's rest on an extended curve.", "HSE06": 1.15, "DD-r²SCAN": 1.55, "HISS": 1.5, "r²SCAN": 0.63}, {"member": "(+1/0)", "note": "Its own record has further notes.", "HSE06": 1.24, "DD-r²SCAN": 1.6, "HISS": 1.54, "r²SCAN": 0.71}, {"member": "(0/-1)", "note": "Its own record has further notes.", "HSE06": 1.21, "DD-r²SCAN": 1.33, "HISS": 1.29, "r²SCAN": 1.09}], "agreement": {"margin": 0.03, "all methods": {"on_each_member's_sign": {"agree": 3, "disagree": 0}}, "DD-r²SCAN against HSE06": {"on_each_member's_sign": {"agree": 3, "disagree": 0}, "mean_difference": 0.293, "mean_absolute_difference_as_percent_of_the_mean_size": 24.4, "mean_absolute_difference_in_changes_between_members_as_percent_of_their_mean_size": 311.1}, "HISS against HSE06": {"on_each_member's_sign": {"agree": 3, "disagree": 0}, "mean_difference": 0.243, "mean_absolute_difference_as_percent_of_the_mean_size": 20.3, "mean_absolute_difference_in_changes_between_members_as_percent_of_their_mean_size": 300.0}, "r²SCAN against HSE06": {"on_each_member's_sign": {"agree": 3, "disagree": 0}, "on_each_pair's_order": {"disagree": 0}, "mean_absolute_difference_as_percent_of_the_mean_size": 32.5, "mean_absolute_difference_in_changes_between_members_as_percent_of_their_mean_size": 455.6}}}, {"quantity": "the classical barrier to capturing a hole, in eV, where the level is in the gap and the curves give one under 2.5", "methods_and_checks": ["DFT, in supercells of 120 to 224 sites, with the screened hybrid HSE06, r²SCAN with 1/ε∞ of exact exchange (DD-r²SCAN), the middle-range hybrid HISS and plain r²SCAN. Each has its own band edges and its own curves, along the line between the two charges' minima. A small v is a vacancy. These missed their lab check: half of 16 in HSE06 were 0.12 to 2.3 eV where the measured activation energy is under 0.09, so a high one doesn't show that the real capture is slow."], "members": [{"member": "(+2/+1)", "note": "Its own record has further notes.", "DD-r²SCAN": 0.08, "HISS": 0.04}, {"member": "(+1/0)", "note": "Its own record has further notes. HSE06's, DD-r²SCAN's and HISS's rest on an extended curve.", "HSE06": 0.0, "HISS": 0.02, "r²SCAN": 0.01}, {"member": "(0/-1)", "note": "Its own record has further notes. HSE06's rests on an extended curve."}]}]}